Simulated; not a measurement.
{"formula": "LaInGeS4", "space_group": "P2_1", "property": "dielectric response", "method": {"name": "r²SCAN perturbation theory for the field, and r²SCAN+rVV10 finite displacements for the vibrations, at 0 K", "program": "dft", "known_error": "In our tests against measurements, in r²SCAN, electronic permittivities of main-group and closed-shell compounds were typically 4% too high (65 crystals), and static ones under 20 were 4% off (85, mostly measured at room temperature)."}, "notes": ["The indices and the reflectance, at normal incidence, hold well below the gap and above the vibrations, and the polarisability is by Clausius and Mossotti's relation. A single permittivity is a mean over directions, and the single index and the reflectance follow from the mean electronic permittivity. The principal indices are listed lowest first, and the birefringence is their spread.", "Tensors have x along a and y in the plane of a and b, and a Born tensor is that of the atom at its site's listed position, with a row for each direction of the field. An element's sites are numbered in the structure's order.", "The listed frequencies are harmonic, at Γ and transverse, with each degenerate set given once. Stability away from Γ wasn't calculated.", "The static permittivity is for a cell that keeps its shape, so it leaves out any part from a piezoelectric strain.", "The remaining notes are on the crystal's structure and ground state.", "The gap in r²SCAN+rVV10 is typically 20 to 30% too narrow, by our tests."], "caution": "The crystal's structure or ground state is in some doubt; see the notes after the results.", "values": {"static_permittivity": 16.9, "electronic_permittivity": 6.47, "ionic_permittivity": 10.5, "refractive_index": 2.54, "principal_refractive_indices": [2.467, 2.5, 2.66], "birefringence": 0.193, "reflectance_below_the_gap": 0.19, "electronic_polarisability_Å3_per_formula_unit": 28.0, "static_permittivity_tensor": [[16.0, 0, -1.8], [0, 16.6, 0], [-1.8, 0, 18.2]], "electronic_permittivity_tensor": [[6.51, 0, -0.38], [0, 6.09, 0], [-0.38, 0, 6.82]], "born_charges_e": [{"site": "La", "mean": 3.98, "tensor": [[4.69, 0.09, -0.47], [-0.03, 3.73, -0.17], [-0.01, 0.14, 3.51]]}, {"site": "In", "mean": 2.18, "tensor": [[1.62, -0.19, -0.02], [-0.11, 2.13, 0.28], [-0.22, 0.29, 2.8]]}, {"site": "Ge", "mean": 2.61, "tensor": [[2.84, -0.34, 0.07], [-0.2, 2.49, 0.4], [0.04, 0.19, 2.5]]}, {"site": "S1", "mean": -2.26, "tensor": [[-2.1, 0.12, -0.22], [0.14, -2.15, 0.29], [-0.32, 0.41, -2.52]]}, {"site": "S2", "mean": -2.29, "tensor": [[-2.45, 0.28, 0.75], [0.21, -2.41, 0.28], [0.61, 0.08, -2.01]]}, {"site": "S3", "mean": -2.18, "tensor": [[-2.42, 0.39, 0.05], [0.29, -1.93, -0.43], [-0.22, -0.32, -2.18]]}, {"site": "S4", "mean": -2.04, "tensor": [[-2.17, -0.02, -0.15], [-0.11, -1.86, -0.33], [0.12, -0.45, -2.1]]}], "infrared_active_frequencies_cm-1": [40, 42, 48, 55, 58, 71, 73, 78, 85, 85, 101, 102, 119, 120, 132, 137, 139, 147, 149, 168, 174, 184, 186, 195, 199, 224, 224, 231, 233, 247, 260, 351, 355, 375, 376, 383, 386, 400, 404], "permittivity_that_each_adds": [0.16, 0.59, 0.48, 0.28, 0.13, 2.1, 0.24, 0.01, 0.99, 0.46, 0.18, 0.34, 0.22, 0.09, 0.29, 0.87, 0.0, 0.0, 0.08, 0.03, 0.1, 0.04, 0.72, 0.08, 0.11, 0.71, 0.03, 0.06, 0.46, 0.02, 0.11, 0.0, 0.04, 0.13, 0.04, 0.12, 0.04, 0.0, 0.1], "other_optical_frequencies_cm-1": [], "highest_polar_longitudinal_frequency_cm-1": 417}, "structure": {"cell": {"a": 6.658, "b": 6.712, "c": 8.517, "beta": 107.42}, "sites": [["La", "2a", 0.2355, 0, 0.0554], ["In", "2a", 0.2801, 0.0933, 0.5676], ["Ge", "2a", 0.2111, 0.5316, 0.8064], ["S", "2a", 0.0244, 0.2744, 0.2364], ["S", "2a", 0.0147, 0.2599, 0.7778], ["S", "2a", 0.4046, 0.5675, 0.0688], ["S", "2a", 0.4103, 0.5181, 0.6423]], "relaxed_in": "r²SCAN+rVV10", "starting_structure": "a calculated one from the Open Quantum Materials Database"}, "ground_state": {"method": "r²SCAN+rVV10", "program": "dft", "energy_above_hull_meV_per_atom": 126, "magnetic_order": "none"}, "notes_on_the_results": {"notes": ["Of the 10.5 that the ions add to the mean permittivity, 2.10 comes from the vibration at 71 cm⁻¹ (kinetic energy 55% In, 20% S and 16% Ge), 0.99 from that at 85 cm⁻¹ (51% S, 25% La and 19% Ge) and 0.87 from that at 137 cm⁻¹ (46% S, 35% La and 19% Ge). The lowest vibration that adds 0.1 or more is at 40 cm⁻¹ (85% In), and adds 0.16. The polar vibrations' mean frequency, weighted by what each adds and taken over inverse squares, is 80 cm⁻¹.", "The lowest optical vibration's kinetic energy is 85% In, and the highest one's 67% S and 33% Ge.", "The remaining notes are on the crystal's structure and ground state.", "The crystal's relaxation moved far from the starting structure."]}, "run_times": {"this_property": ["r²SCAN+rVV10 finite-difference Γ-point phonons with their ground state (14 atoms, 48 k-points): 5.3 min on 16 vCPUs (Intel Xeon).", "r²SCAN DFPT permittivity and Born charges with their ground state (14 atoms, 48 k-points, further k-points of its own for the field's response): 34 s on 16 vCPUs (AMD EPYC).", "Together these used 94 vCPU-minutes."]}}